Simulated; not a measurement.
{"composition, at.%": {"Zr": 30.4, "Si": 69.6}, "the perfect crystal": "ZrSi2 (C49), Cmcm (63)", "series": ["The residual resistivity of ZrSi2 (C49) with Si on sites of Zr"], "method": "The Kubo–Greenwood formula, summed by our own script on the levels and velocities of plane-wave PAW DFT in VASP 6.6.1, in r²SCAN, PBEsol and LDA, all on structures that PBEsol relaxed at 400 eV on 2×2×2 k-points. Each method has one self-consistent run on each cell, on 8 other inequivalent k-points, at 400 eV, with a Gaussian smearing of 0.1 eV and the PBE PAW datasets Si and Zr_sv. The runs have no spin, and no moments were tried. A periodic cell conducts perfectly by itself, so each one's conductivity, as a mean over directions, was summed with an added scattering rate η of 0.1 to 0.5 eV (a Lorentzian's half width), and fitted to 1/(ρ + aη) + cη. The result is the cells' mean ρ, and the extrapolation is our own. The atoms are at rest, so it leaves out phonons, as well as grain boundaries, surfaces, spin–orbit coupling and localisation beyond the cell.", "structures found by": "Three supercells of different shapes each had 68 Zr and 136 Si sites. In each, 6 random Zr atoms were replaced by Si. Each cell was shaken and relaxed on the learned potential PET-MAD, and PBEsol then relaxed its atoms and its cell. The disorder is frozen in, and wasn't annealed. We didn't calculate whether the crystal would hold so much, or would hold it in this form, so a real film may instead have other defects, clusters or a second phase.", "our tests": "In hosts with ample carriers, about 530 defects with no spin gave a median of 0.99 times that limit, with four fifths between 0.78 and 1.22 times, and all between 0.3 and 2.5. Another 70 weak scatterers, whose limit is under 5 µΩ·cm, gave 0.8 to 2.3 times, and 34 that were run with spin 0.2 to 1.9. In semimetals and other hosts with few carriers, 46 gave 0.1 to 3.3 times. That leaves out the cases that we call unresolved and ten whose guests lay in another place, and no larger amount was compared. The functionals share these errors, so their spread is no bound on them.", "lab check": "This method narrowly passed its lab check on crystals. r²SCAN (or PBEsol, for three with moments) was off by a factor of 1.32 on average, where our limit for passing is 1.35, against the measured residual resistivities of 21 crystals with 2 to 26% of vacancies or solutes. It gave 0.6 to 1.3 times the measured value, but 3.5 times for one nitride whose perfect crystal is unstable. It put in the right order all ten pairs that differ only in amount, and whose measured values differ by over 20%. None had interstitials or exchanged atoms, and none was of NiAl, TiN, Ru, Mo, Rh or Ir.", "doubts": ["Some of these results are doubtful; see the notes after them."], "results": {"r²SCAN": {"the same from each cell alone, µΩ·cm": [94.5, 121, 96.5], "the same from η of 0.2 to 0.6 eV, µΩ·cm": 124, "the same for the perfect crystal, which should give zero, µΩ·cm": 5.4, "states at the Fermi level, per eV and atom": 0.17, "the perfect crystal's states there": 0.2}, "PBEsol": {"the same from each cell alone, µΩ·cm": [94.9, 117, 87.9], "the same from η of 0.2 to 0.6 eV, µΩ·cm": 120, "the same for the perfect crystal, which should give zero, µΩ·cm": 6.1, "states at the Fermi level, per eV and atom": 0.19, "the perfect crystal's states there": 0.23}, "LDA": {"the same from each cell alone, µΩ·cm": [96.5, 117, 86.9], "the same from η of 0.2 to 0.6 eV, µΩ·cm": 120, "the same for the perfect crystal, which should give zero, µΩ·cm": 6.2, "states at the Fermi level, per eV and atom": 0.19, "the perfect crystal's states there": 0.23}}, "the methods' range, as % of their mean": 4, "the resistivity over the number of defects for each 100 of all the sites, µΩ·cm": {"r²SCAN": 35, "PBEsol": 34, "LDA": 34}, "each element's rough share of the states at the Fermi level within the atoms' spheres, in r²SCAN, %": {"Zr": 63, "Si": 37}, "the relaxed cells, in PBEsol": {"density, g/cm³": 4.8, "the perfect crystal's density, g/cm³": 5.0, "swelling over the perfect crystal with as many sites, % by volume (unsure by 0.5 points or more)": 0.3, "the largest principal strain of any cell against the perfect crystal, at equal volumes, % (unsure by up to 2 points)": 0.7, "rms move of the atoms from their sites, Å": 0.12, "shortest and typical distance from an atom of the first element to the nearest of the second, Å": {"Zr–Zr": [3.51, 3.55], "Zr–Si": [2.65, 2.69], "Si–Si": [2.33, 2.42]}}, "the first cell": {"vectors, Å": [[0.005, -14.671, -0.001], [3.671, -0.002, -14.583], [14.682, -0.005, 3.645]], "atoms, Å": [["Si", 5.56, -5.3, -13.52], ["Si", 5.49, -13.92, -11.82], ["Si", 5.5, -0.77, -13.67], ["Si", 5.51, -11.03, -13.66], ["Si", 5.49, -3.55, -11.81], ["Si", 3.83, -6.5, -4.66], ["Si", 3.69, -8.13, -6.39], ["Si", 3.6, -3.62, -6.39], ["Si", 3.68, -11.01, -4.56], ["Si", 3.52, -6.52, -0.81], ["Si", 3.68, -8.03, -2.74], ["Si", 3.67, -3.67, -2.73], ["Si", 3.69, -11.01, -0.91], ["Si", 7.1, -6.52, -11.84], ["Si", 7.33, -8.1, -13.64], ["Si", 3.73, -3.63, 0.91], ["Si", 7.36, -11.02, -11.84], ["Si", 5.21, -5.32, -10.0], ["Si", 5.53, -13.92, -8.2], ["Si", 5.61, -0.84, -9.96], ["Si", 5.5, -11.05, -10.02], ["Si", 5.58, -3.39, -8.27], ["Si", 5.45, -5.25, -6.67], ["Si", 5.5, -13.97, -4.58], ["Si", 5.64, -0.88, -6.47], ["Si", 5.5, -11.03, -6.39], ["Si", 5.5, -3.72, -4.55], ["Si", 5.51, -13.87, -0.92], ["Si", 5.51, -0.81, -2.72], ["Si", 5.51, -11.02, -2.75], ["Si", 5.51, -3.66, -0.91], ["Si", 9.19, -13.88, -11.85], ["Si", 5.52, -0.77, 0.9], ["Si", 5.51, -11.02, 0.91], ["Si", 9.2, -3.68, -11.84], ["Si", 7.76, -1.95, -8.25], ["Si", 7.08, -6.5, -8.22], ["Si", 7.32, -8.06, -10.02], ["Si", 7.35, -3.74, -10.06], ["Si", 7.35, -11.02, -8.2], ["Si", 7.18, -6.47, -4.65], ["Si", 7.32, -8.07, -6.4], ["Si", 7.39, -3.68, -6.34], ["Si", 7.34, -11.01, -4.57], ["Si", 7.33, -6.57, -0.9], ["Si", 7.34, -8.07, -2.77], ["Si", 7.34, -3.7, -2.72], ["Si", 7.33, -11.01, -0.92], ["Si", 10.99, -6.57, -11.84], ["Si", 7.33, -8.15, 0.92], ["Si", 7.33, -3.68, 0.92], ["Si", 11.01, -11.0, -11.85], ["Si", 9.18, -13.79, -8.19], ["Si", 9.13, -0.74, -9.98], ["Si", 9.19, -11.02, -10.02], ["Si", 9.3, -3.8, -8.2], ["Si", 9.19, -13.92, -4.56], ["Si", 9.1, -0.78, -6.44], ["Si", 9.19, -11.03, -6.38], ["Si", 9.19, -3.7, -4.54], ["Si", 9.18, -13.93, -0.89], ["Si", 9.18, -0.79, -2.72], ["Si", 9.17, -11.02, -2.74], ["Si", 9.16, -3.69, -0.92], ["Si", 12.88, -13.9, -11.85], ["Si", 9.26, -0.81, 0.98], ["Si", 9.17, -11.01, 0.91], ["Si", 12.83, -3.67, -11.86], ["Si", 11.0, -6.58, -8.21], ["Si", 11.01, -8.15, -10.02], ["Si", 11.01, -3.69, -10.03], ["Si", 11.02, -11.01, -8.2], ["Si", 11.0, -6.57, -4.56], ["Si", 11.01, -8.15, -6.38], ["Si", 11.02, -3.69, -6.37], ["Si", 11.0, -11.02, -4.56], ["Si", 11.01, -6.56, -0.91], ["Si", 11.0, -8.14, -2.74], ["Si", 11.0, -3.71, -2.74], ["Si", 11.0, -11.0, -0.9], ["Si", 11.09, -2.01, 2.48], ["Si", 14.7, -6.57, -11.84], ["Si", 11.01, -8.14, 0.91], ["Si", 11.02, -3.8, 0.82], ["Si", 14.68, -11.0, -11.85], ["Si", 12.83, -13.97, -8.24], ["Si", 12.98, -0.87, -10.12], ["Si", 12.84, -11.02, -10.03], ["Si", 12.85, -3.68, -8.19], ["Si", 13.0, -13.83, -4.46], ["Si", 12.82, -0.73, -6.34], ["Si", 12.85, -11.03, -6.39], ["Si", 12.84, -3.69, -4.55], ["Si", 12.92, -13.93, -0.96], ["Si", 12.85, -0.82, -2.75], ["Si", 12.8, -10.98, -2.72], ["Si", 12.86, -3.7, -0.93], ["Si", 12.83, -13.88, 2.74], ["Si", 12.77, -0.76, 0.95], ["Si", 12.84, -11.0, 0.93], ["Si", 12.89, -3.73, 2.72], ["Si", 14.71, -6.56, -8.19], ["Si", 14.69, -8.14, -10.02], ["Si", 14.69, -3.66, -10.01], ["Si", 14.69, -11.0, -8.21], ["Si", 14.71, -6.58, -4.57], ["Si", 14.69, -8.16, -6.38], ["Si", 14.68, -3.71, -6.37], ["Si", 14.68, -11.05, -4.58], ["Si", 14.62, -12.69, -2.46], ["Si", 14.7, -6.56, -0.93], ["Si", 14.69, -8.14, -2.73], ["Si", 14.69, -3.7, -2.73], ["Si", 14.69, -10.9, -0.81], ["Si", 14.85, -6.48, 2.83], ["Si", 14.69, -8.07, 0.95], ["Si", 14.69, -3.7, 0.89], ["Si", 14.69, -10.99, 2.75], ["Si", 16.53, -13.94, -8.25], ["Si", 16.37, -0.86, -10.12], ["Si", 16.53, -11.02, -10.03], ["Si", 16.5, -3.68, -8.19], ["Si", 16.36, -13.8, -4.46], ["Si", 16.51, -0.71, -6.35], ["Si", 16.52, -11.04, -6.4], ["Si", 16.5, -3.68, -4.55], ["Si", 1.76, -13.88, -4.62], ["Si", 1.79, -0.78, -6.38], ["Si", 1.86, -11.02, -6.36], ["Si", 1.84, -3.66, -4.56], ["Si", 1.84, -13.89, -0.93], ["Si", 1.84, -0.77, -2.76], ["Si", 1.86, -11.01, -2.71], ["Si", 1.83, -3.68, -0.93], ["Si", 3.92, -6.55, -11.82], ["Si", 3.71, -8.09, -13.65], ["Si", 3.63, -3.64, -13.66], ["Si", 3.66, -11.03, -11.84], ["Si", 3.87, -6.59, -8.21], ["Si", 3.67, -8.14, -10.03], ["Si", 3.55, -3.56, -10.02], ["Si", 3.67, -11.03, -8.21], ["Zr", 5.51, -8.94, -11.83], ["Zr", 3.67, -13.16, -6.39], ["Zr", 3.69, -1.54, -4.58], ["Zr", 3.67, -13.15, -2.75], ["Zr", 3.66, -1.54, -0.9], ["Zr", 7.34, -13.15, -13.67], ["Zr", 7.36, -1.53, -11.85], ["Zr", 5.51, -8.94, -8.22], ["Zr", 5.51, -8.89, -4.56], ["Zr", 5.48, -5.81, -2.67], ["Zr", 5.51, -8.88, -0.92], ["Zr", 5.49, -5.82, 0.92], ["Zr", 9.18, -8.9, -11.85], ["Zr", 7.35, -13.14, -10.04], ["Zr", 7.34, -13.14, -6.36], ["Zr", 7.35, -1.57, -4.53], ["Zr", 7.35, -13.16, -2.74], ["Zr", 7.36, -1.54, -0.9], ["Zr", 7.35, -13.13, 0.91], ["Zr", 10.99, -1.54, -11.83], ["Zr", 9.14, -5.85, -10.03], ["Zr", 9.18, -8.9, -8.2], ["Zr", 9.16, -5.84, -6.38], ["Zr", 9.17, -8.89, -4.57], ["Zr", 9.15, -5.84, -2.74], ["Zr", 9.16, -8.88, -0.92], ["Zr", 9.16, -5.83, 0.92], ["Zr", 12.85, -8.88, -11.85], ["Zr", 11.02, -13.13, -10.03], ["Zr", 11.02, -1.55, -8.21], ["Zr", 11.04, -13.15, -6.37], ["Zr", 10.98, -1.56, -4.56], ["Zr", 11.01, -13.15, -2.73], ["Zr", 11.0, -1.59, -0.9], ["Zr", 11.03, -13.12, 0.88], ["Zr", 12.86, -5.8, -10.03], ["Zr", 12.85, -8.88, -8.21], ["Zr", 12.84, -5.83, -6.38], ["Zr", 12.85, -8.9, -4.56], ["Zr", 12.85, -5.83, -2.74], ["Zr", 12.85, -8.86, -0.9], ["Zr", 12.88, -5.85, 0.92], ["Zr", 12.85, -8.88, 2.75], ["Zr", 14.68, -13.13, -10.01], ["Zr", 14.67, -1.55, -8.16], ["Zr", 14.67, -13.15, -6.43], ["Zr", 14.67, -1.57, -4.57], ["Zr", 14.66, -1.57, -0.88], ["Zr", 14.69, -13.12, 0.91], ["Zr", 14.68, -1.55, 2.72], ["Zr", 16.55, -5.82, -10.0], ["Zr", 16.52, -8.9, -8.21], ["Zr", 16.56, -5.84, -6.37], ["Zr", 16.5, -8.93, -4.55], ["Zr", 1.86, -5.82, -6.39], ["Zr", 1.85, -8.87, -4.54], ["Zr", 1.86, -5.81, -2.79], ["Zr", 1.85, -8.89, -0.91], ["Zr", 3.68, -13.14, -13.69], ["Zr", 3.64, -1.49, -11.86], ["Zr", 3.64, -13.17, -10.01], ["Zr", 3.65, -1.5, -8.19]]}, "notes_on_the_results": {"doubts": ["In the relaxation up to 3 of a cell's atoms on sites moved by over 0.6 Å, so many of its defects may have changed their form, and the name says only how they began."]}, "run_times": ["relaxations with the learned potential PET-MAD, and not DFT, 4 runs (204 atoms): 17 to 61 s each on 4 vCPUs (AMD EPYC, Intel Xeon).", "PBEsol relaxation, in VASP, 6 runs (204 atoms): 2,232 to 7,692 s each on 32 vCPUs (AMD EPYC, Intel Xeon).", "r²SCAN single point with optical matrix elements, in VASP, 6 runs (204 atoms): 1,566 to 4,963 s each on 32 vCPUs (AMD EPYC).", "PBEsol single point with optical matrix elements, in VASP, 6 runs (204 atoms): 1,010 to 1,961 s each on 32 vCPUs (AMD EPYC, Intel Xeon).", "LDA single point with optical matrix elements, in VASP, 6 runs (204 atoms): 1,492 to 2,441 s each on 32 vCPUs (AMD EPYC, Intel Xeon)."]}